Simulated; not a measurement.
{"material": "amorphous Hf₂Sc₂O₇ on GaP", "family": "amorphous insulators on silicon, germanium and other cubic channels", "design": {"channel": "GaP", "host": "Hf", "guest": "Sc", "share": 0.5, "nitrogen": 0}, "what": "one periodic stack of amorphous Hf₂Sc₂O₇ and GaP(001), with two interfaces", "formula": "Ga48Hf22Sc22O89P40", "method": "A stack is periodic, with two abrupt interfaces on GaP(001), and has no native oxide, interlayer, hydrogen or fixed charge. Both of the channel's faces end in Ga. The insulator has just enough extra anions to take the electrons of the faces' cut bonds. The insulator was melted and quenched between the faces by the learned potential PET-MAD, with every mass set to 25 u, under restraints that keep the channel whole, its back bonds free of anions, the anions apart and the film unpolarised. Then r²SCAN relaxed it for up to about eight steps at one k-point, with the channel's inner planes held, and lined up the two sides by the potentials at their atoms. The insulator's edges are medians over 6 cells of the glass alone, which PET-MAD quenched and r²SCAN relaxed. They are from PBE0 with 1/ε∞ of exact exchange, in one snapshot of PET-MAD's zero-point and 300 K vibrations. The channel's edges are HSE06's at r²SCAN's lattice, with the valence edge raised as spin–orbit coupling raises r²SCAN's. The code is our DFT code, but for the channel's lattice and spin–orbit shift and the glass's ε∞, which are VASP's.", "check_against_measurements": {"summary": "This method failed its check, against internal photoemission from one group on 12 channels and photoemission from seven groups on silicon. Between channels, a change in the insulator's conduction edge over the channel's valence edge was 0.68 eV off (root mean square), where 0.5 was allowed and predicting no change gives 0.70. A change of insulator was 0.69 eV off for electrons, against 0.64, and 0.87 for holes, against 0.92. Without silica, both were about twice as far off as predicting no change. Against internal photoemission, the conduction edges of insulators other than silica lay 0.5 eV too low on silicon, on average, and 0.5 eV too high on germanium. Barriers for holes were 0.7 eV too high on average, and Al₂O₃'s and HfO₂'s on silicon 0.9 to 2.3 eV too high. Nine of the alloy channels weren't compared, SiGe among them. The channel's gap, which the barrier for electrons subtracts, is unchecked, as are the density, the permittivity and the bonds.", "properties": {}}, "caveats": ["The potential feels no long-range field, and it sets where the ions near the interface end up, and so the interface's dipole. Melting eight pairs again in r²SCAN moved their mean barriers by up to 0.7 eV, and the standard errors leave that out.", "A stack has a gap if r²SCAN gives it over 0.3 eV at its one k-point. The others are averaged in, and the mean is unsound if they are the majority.", "By our own rule, a cell is partly crystallised if its cations' strongest Bragg peak is over half a perfect crystal's. Glassy ones have 0.15 to 0.4 of it, and some lie between.", "The hybrid's gaps of these glasses can miss those of real films by about 2 eV either way. Silica's is 9.9 eV against a measured 8.9 (Afanas'ev and Stesmans, 2000)."], "this_stack": {"electron_barrier_ev": 1.527, "hole_barrier_ev": 2.316, "r2scan_gap_at_one_k_point_ev": 2.183}, "mean_of_all_stacks": {"electron_barrier_ev": 1.483, "hole_barrier_ev": 2.359, "percent_with_a_gap": 100.0}, "partly_crystallised": false, "strongest_bragg_peak_of_the_cations": 0.428, "mean_atom_of_the_channel_faces": {"bonds_to_insulator_anions": 2.062, "bonds_to_insulator_cations": 0.062, "bonds_along_the_face": 0.0, "share_with_under_four_bonds": 0.0}, "largest_force_left_ev_angstrom": 0.066, "quench_ps": 13.8, "structure_from_learned_potential": {"lattice_angstrom": [[10.9, 0.0, 0.0], [0.0, 10.9, 0.0], [0.0, 0.0, 29.738]], "sites_fractional": [["Ga", 0.9798, 0.9712, 0.45], ["Ga", 0.2999, 0.2925, 0.4673], ["Ga", 0.0097, 0.5022, 0.4553], ["Ga", 0.2312, 0.7187, 0.4596], ["Ga", 0.5061, 0.0058, 0.4553], ["Ga", 0.7297, 0.2113, 0.4748], ["Ga", 0.5142, 0.5092, 0.457], ["Ga", 0.7703, 0.7263, 0.4678], ["P", 0.1372, 0.3681, 0.4174], ["P", 0.3758, 0.1349, 0.4139], ["P", 0.1328, 0.8672, 0.4122], ["P", 0.3762, 0.6223, 0.4113], ["P", 0.6351, 0.3645, 0.419], ["P", 0.8664, 0.1259, 0.4167], ["P", 0.6294, 0.8628, 0.418], ["P", 0.8749, 0.6174, 0.4115], ["Ga", 0.9995, 0.2483, 0.3695], ["Ga", 0.252, 0.0037, 0.3676], ["Ga", 0.0, 0.7477, 0.3665], ["Ga", 0.2507, 0.4973, 0.3667], ["Ga", 0.5052, 0.2525, 0.3681], ["Ga", 0.7448, 0.9956, 0.3691], ["Ga", 0.5005, 0.7531, 0.3679], ["Ga", 0.7466, 0.4935, 0.3682], ["P", 0.125, 0.125, 0.3207], ["P", 0.375, 0.375, 0.3207], ["P", 0.125, 0.625, 0.3207], ["P", 0.375, 0.875, 0.3207], ["P", 0.625, 0.125, 0.3207], ["P", 0.875, 0.375, 0.3207], ["P", 0.625, 0.625, 0.3207], ["P", 0.875, 0.875, 0.3207], ["Ga", 0.0, 0.0, 0.2749], ["Ga", 0.25, 0.25, 0.2749], ["Ga", 0.0, 0.5, 0.2749], ["Ga", 0.25, 0.75, 0.2749], ["Ga", 0.5, 0.0, 0.2749], ["Ga", 0.75, 0.25, 0.2749], ["Ga", 0.5, 0.5, 0.2749], ["Ga", 0.75, 0.75, 0.2749], ["P", 0.125, 0.375, 0.2291], ["P", 0.375, 0.125, 0.2291], ["P", 0.125, 0.875, 0.2291], ["P", 0.375, 0.625, 0.2291], ["P", 0.625, 0.375, 0.2291], ["P", 0.875, 0.125, 0.2291], ["P", 0.625, 0.875, 0.2291], ["P", 0.875, 0.625, 0.2291], ["Ga", 0.0, 0.25, 0.1833], ["Ga", 0.25, 0.0, 0.1833], ["Ga", 0.0, 0.75, 0.1833], ["Ga", 0.25, 0.5, 0.1833], ["Ga", 0.5, 0.25, 0.1833], ["Ga", 0.75, 0.0, 0.1833], ["Ga", 0.5, 0.75, 0.1833], ["Ga", 0.75, 0.5, 0.1833], ["P", 0.125, 0.125, 0.1375], ["P", 0.375, 0.375, 0.1375], ["P", 0.125, 0.625, 0.1375], ["P", 0.375, 0.875, 0.1375], ["P", 0.625, 0.125, 0.1375], ["P", 0.875, 0.375, 0.1375], ["P", 0.625, 0.625, 0.1375], ["P", 0.875, 0.875, 0.1375], ["Ga", 0.9956, 0.0077, 0.0924], ["Ga", 0.254, 0.2538, 0.0891], ["Ga", 0.9934, 0.5045, 0.0914], ["Ga", 0.2505, 0.7523, 0.0928], ["Ga", 0.5003, 0.9989, 0.09], ["Ga", 0.75, 0.2536, 0.0918], ["Ga", 0.4978, 0.5019, 0.09], ["Ga", 0.7512, 0.7504, 0.0906], ["P", 0.1286, 0.3954, 0.046], ["P", 0.3852, 0.1276, 0.04], ["P", 0.1213, 0.8779, 0.0508], ["P", 0.3779, 0.638, 0.0436], ["P", 0.6319, 0.3809, 0.0434], ["P", 0.8793, 0.1405, 0.0455], ["P", 0.6329, 0.8793, 0.0439], ["P", 0.8743, 0.6293, 0.0416], ["Ga", 0.0174, 0.2619, 0.0015], ["Ga", 0.2302, 0.0105, 0.0059], ["Ga", 0.9935, 0.774, 0.9995], ["Ga", 0.2193, 0.551, 0.0003], ["Ga", 0.5442, 0.2296, 0.9975], ["Ga", 0.7733, 0.0006, 0.0005], ["Ga", 0.5207, 0.7475, 0.9977], ["Ga", 0.7353, 0.5229, 0.9945], ["O", 0.0547, 0.5263, 0.882], ["Sc", 0.3349, 0.566, 0.5475], ["O", 0.6724, 0.4643, 0.5959], ["O", 0.6798, 0.0031, 0.8856], ["O", 0.519, 0.9924, 0.5912], ["O", 0.3726, 0.6373, 0.8982], ["O", 0.9411, 0.0498, 0.9103], ["O", 0.2933, 0.6253, 0.8034], ["O", 0.4786, 0.3563, 0.7733], ["O", 0.61, 0.1543, 0.6538], ["O", 0.1368, 0.6855, 0.9712], ["O", 0.8035, 0.2095, 0.5315], ["Sc", 0.2036, 0.4509, 0.7998], ["O", 0.3564, 0.1848, 0.606], ["Sc", 0.2409, 0.3373, 0.5911], ["O", 0.4561, 0.08, 0.8998], ["O", 0.1729, 0.2814, 0.7725], ["Sc", 0.5441, 0.3536, 0.6251], ["O", 0.2183, 0.9427, 0.9467], ["Sc", 0.9354, 0.923, 0.7693], ["Hf", 0.4429, 0.8241, 0.7158], ["O", 0.1932, 0.6927, 0.6798], ["O", 0.2826, 0.8537, 0.7523], ["Sc", 0.3176, 0.558, 0.6574], ["O", 0.8643, 0.1055, 0.7121], ["Sc", 0.8512, 0.9344, 0.8745], ["O", 0.584, 0.2348, 0.5722], ["Hf", 0.6257, 0.1816, 0.9023], ["Sc", 0.464, 0.4966, 0.9301], ["Sc", 0.1759, 0.3867, 0.9076], ["O", 0.7536, 0.8938, 0.7478], ["Sc", 0.9236, 0.8807, 0.545], ["Sc", 0.4019, 0.8378, 0.5566], ["O", 0.9294, 0.4886, 0.5969], ["O", 0.9095, 0.0397, 0.8184], ["Hf", 0.448, 0.6658, 0.8347], ["O", 0.7597, 0.9487, 0.5628], ["O", 0.5869, 0.8599, 0.671], ["O", 0.459, 0.834, 0.9488], ["O", 0.8559, 0.2201, 0.621], ["O", 0.5993, 0.6133, 0.9663], ["Sc", 0.9683, 0.079, 0.6541], ["O", 0.4213, 0.9681, 0.5082], ["O", 0.5185, 0.793, 0.7774], ["O", 0.6304, 0.6045, 0.4895], ["O", 0.1344, 0.8017, 0.8698], ["O", 0.5262, 0.2444, 0.8468], ["Hf", 0.6986, 0.7445, 0.7839], ["O", 0.9486, 0.443, 0.5096], ["O", 0.5651, 0.5152, 0.8737], ["Hf", 0.5417, 0.4779, 0.727], ["O", 0.3442, 0.165, 0.7074], ["O", 0.8922, 0.4357, 0.6988], ["Sc", 0.4388, 0.0681, 0.6517], ["Hf", 0.2194, 0.9161, 0.8143], ["O", 0.0968, 0.6324, 0.4845], ["O", 0.24, 0.2162, 0.9164], ["Sc", 0.9232, 0.3214, 0.5637], ["O", 0.8789, 0.7452, 0.8959], ["O", 0.004, 0.3299, 0.9441], ["O", 0.5617, 0.7428, 0.5699], ["Sc", 0.8843, 0.4994, 0.7618], ["O", 0.8699, 0.8685, 0.4786], ["Hf", 0.7237, 0.1209, 0.5926], ["O", 0.3241, 0.9205, 0.6675], ["Hf", 0.6173, 0.3967, 0.8234], ["O", 0.232, 0.4908, 0.7337], ["O", 0.195, 0.409, 0.6486], ["O", 0.0764, 0.7983, 0.7889], ["O", 0.5294, 0.3111, 0.9417], ["O", 0.2544, 0.9411, 0.5801], ["O", 0.1117, 0.1252, 0.9877], ["Hf", 0.1462, 0.0736, 0.554], ["O", 0.0453, 0.5647, 0.7892], ["O", 0.6552, 0.1722, 0.7452], ["O", 0.8448, 0.6868, 0.5297], ["Hf", 0.9043, 0.4012, 0.89], ["Sc", 0.734, 0.6338, 0.8947], ["Hf", 0.6721, 0.8421, 0.6124], ["Sc", 0.4713, 0.1616, 0.7593], ["O", 0.3998, 0.455, 0.5969], ["O", 0.3282, 0.7236, 0.5107], ["O", 0.1135, 0.1739, 0.6834], ["O", 0.8247, 0.5377, 0.8447], ["O", 0.4562, 0.6368, 0.7017], ["O", 0.7761, 0.6355, 0.7417], ["Sc", 0.7991, 0.5156, 0.645], ["Sc", 0.2505, 0.7685, 0.9206], ["O", 0.1752, 0.4942, 0.5578], ["O", 0.8744, 0.8797, 0.9778], ["O", 0.9132, 0.2967, 0.7713], ["O", 0.857, 0.7979, 0.8163], ["O", 0.2895, 0.462, 0.9539], ["Sc", 0.1808, 0.6762, 0.7479], ["Hf", 0.3426, 0.1863, 0.859], ["O", 0.6609, 0.4054, 0.6807], ["O", 0.0131, 0.0036, 0.5924], ["O", 0.3128, 0.6986, 0.6029], ["O", 0.6158, 0.761, 0.8611], ["Hf", 0.1741, 0.8204, 0.6291], ["O", 0.2879, 0.1988, 0.5211], ["Sc", 0.6852, 0.6087, 0.5557], ["O", 0.6625, 0.1193, 0.9698], ["Hf", 0.6872, 0.0177, 0.7038], ["O", 0.419, 0.3973, 0.6839], ["O", 0.7456, 0.3026, 0.872], ["O", 0.3611, 0.076, 0.8041], ["Hf", 0.1133, 0.0798, 0.92], ["O", 0.0515, 0.0024, 0.5059], ["O", 0.0478, 0.7553, 0.5817], ["Hf", 0.2308, 0.3146, 0.7049], ["Sc", 0.2017, 0.0211, 0.7103], ["O", 0.7625, 0.688, 0.6203], ["O", 0.0731, 0.9253, 0.6765], ["O", 0.5842, 0.1303, 0.4904], ["Hf", 0.0004, 0.6841, 0.8454], ["O", 0.3901, 0.4282, 0.4929], ["O", 0.0314, 0.2902, 0.8575], ["O", 0.5034, 0.0051, 0.7233], ["O", 0.7797, 0.9854, 0.6439], ["Hf", 0.0136, 0.592, 0.5497], ["Hf", 0.4549, 0.1258, 0.5464], ["Hf", 0.0277, 0.1859, 0.8023], ["O", 0.7133, 0.4053, 0.7656], ["O", 0.2936, 0.3709, 0.8538], ["Hf", 0.792, 0.2806, 0.7189], ["O", 0.1761, 0.0671, 0.8542], ["O", 0.8, 0.4964, 0.9375], ["Hf", 0.5161, 0.9059, 0.8921], ["O", 0.3728, 0.849, 0.8543], ["O", 0.0867, 0.2413, 0.5729], ["O", 0.1068, 0.0285, 0.7697], ["O", 0.5698, 0.5728, 0.7924]]}, "structure_after_r2scan": {"lattice_angstrom": [[10.9, 0.0, 0.0], [0.0, 10.9, 0.0], [0.0, 0.0, 29.738]], "sites_fractional": [["Ga", 0.975, 0.9653, 0.4489], ["Ga", 0.2999, 0.2915, 0.467], ["Ga", 0.0076, 0.4989, 0.455], ["Ga", 0.227, 0.7158, 0.4595], ["Ga", 0.503, 0.0031, 0.4546], ["Ga", 0.7271, 0.2067, 0.4741], ["Ga", 0.5126, 0.509, 0.4562], ["Ga", 0.7656, 0.7214, 0.4673], ["P", 0.1372, 0.3668, 0.4172], ["P", 0.3742, 0.1339, 0.4136], ["P", 0.1309, 0.8648, 0.4116], ["P", 0.3745, 0.6226, 0.411], ["P", 0.6337, 0.3627, 0.4189], ["P", 0.8651, 0.1235, 0.4163], ["P", 0.6273, 0.8612, 0.4176], ["P", 0.8738, 0.6148, 0.4111], ["Ga", 0.9991, 0.2473, 0.3697], ["Ga", 0.2504, 0.0026, 0.3676], ["Ga", 0.9983, 0.7456, 0.3664], ["Ga", 0.25, 0.4965, 0.3668], ["Ga", 0.5041, 0.2515, 0.368], ["Ga", 0.7435, 0.9943, 0.3689], ["Ga", 0.4994, 0.7522, 0.3675], ["Ga", 0.7454, 0.4919, 0.3679], ["P", 0.125, 0.125, 0.3207], ["P", 0.375, 0.375, 0.3207], ["P", 0.125, 0.625, 0.3207], ["P", 0.375, 0.875, 0.3207], ["P", 0.625, 0.125, 0.3207], ["P", 0.875, 0.375, 0.3207], ["P", 0.625, 0.625, 0.3207], ["P", 0.875, 0.875, 0.3207], ["Ga", 0.0, 0.0, 0.2749], ["Ga", 0.25, 0.25, 0.2749], ["Ga", 0.0, 0.5, 0.2749], ["Ga", 0.25, 0.75, 0.2749], ["Ga", 0.5, 0.0, 0.2749], ["Ga", 0.75, 0.25, 0.2749], ["Ga", 0.5, 0.5, 0.2749], ["Ga", 0.75, 0.75, 0.2749], ["P", 0.125, 0.375, 0.2291], ["P", 0.375, 0.125, 0.2291], ["P", 0.125, 0.875, 0.2291], ["P", 0.375, 0.625, 0.2291], ["P", 0.625, 0.375, 0.2291], ["P", 0.875, 0.125, 0.2291], ["P", 0.625, 0.875, 0.2291], ["P", 0.875, 0.625, 0.2291], ["Ga", 0.0, 0.25, 0.1833], ["Ga", 0.25, 0.0, 0.1833], ["Ga", 0.0, 0.75, 0.1833], ["Ga", 0.25, 0.5, 0.1833], ["Ga", 0.5, 0.25, 0.1833], ["Ga", 0.75, 0.0, 0.1833], ["Ga", 0.5, 0.75, 0.1833], ["Ga", 0.75, 0.5, 0.1833], ["P", 0.125, 0.125, 0.1375], ["P", 0.375, 0.375, 0.1375], ["P", 0.125, 0.625, 0.1375], ["P", 0.375, 0.875, 0.1375], ["P", 0.625, 0.125, 0.1375], ["P", 0.875, 0.375, 0.1375], ["P", 0.625, 0.625, 0.1375], ["P", 0.875, 0.875, 0.1375], ["Ga", 0.9953, 0.0071, 0.092], ["Ga", 0.2527, 0.2534, 0.0889], ["Ga", 0.9928, 0.504, 0.0912], ["Ga", 0.2496, 0.7522, 0.0923], ["Ga", 0.499, 0.9989, 0.0896], ["Ga", 0.7487, 0.2537, 0.0915], ["Ga", 0.497, 0.5012, 0.0898], ["Ga", 0.75, 0.7505, 0.0902], ["P", 0.1247, 0.3914, 0.0453], ["P", 0.3807, 0.1253, 0.0394], ["P", 0.1181, 0.8751, 0.0496], ["P", 0.3737, 0.6344, 0.0429], ["P", 0.6277, 0.3775, 0.0426], ["P", 0.875, 0.137, 0.0448], ["P", 0.6289, 0.8768, 0.0431], ["P", 0.8701, 0.626, 0.041], ["Ga", 0.0117, 0.2577, 0.0005], ["Ga", 0.2256, 0.0083, 0.004], ["Ga", 0.9883, 0.7702, 0.9987], ["Ga", 0.214, 0.5462, 0.9993], ["Ga", 0.5388, 0.2261, 0.9964], ["Ga", 0.7685, 0.9974, 0.9991], ["Ga", 0.5156, 0.743, 0.9966], ["Ga", 0.7294, 0.5184, 0.9935], ["O", 0.0432, 0.5187, 0.8794], ["Sc", 0.3329, 0.5633, 0.5471], ["O", 0.6665, 0.4568, 0.5952], ["O", 0.6686, 0.9961, 0.8844], ["O", 0.5123, 0.9861, 0.59], ["O", 0.3614, 0.6303, 0.8976], ["O", 0.93, 0.0432, 0.9089], ["O", 0.2821, 0.6174, 0.8025], ["O", 0.4703, 0.348, 0.7717], ["O", 0.6051, 0.1444, 0.653], ["O", 0.1306, 0.6799, 0.9699], ["O", 0.8021, 0.2008, 0.5305], ["Sc", 0.1896, 0.4436, 0.7989], ["O", 0.3601, 0.1863, 0.606], ["Sc", 0.2369, 0.3324, 0.5891], ["O", 0.4448, 0.073, 0.8985], ["O", 0.1632, 0.2732, 0.7714], ["Sc", 0.5359, 0.345, 0.6243], ["O", 0.21, 0.9372, 0.9449], ["Sc", 0.9243, 0.9148, 0.7676], ["Hf", 0.4337, 0.8173, 0.7151], ["O", 0.1852, 0.685, 0.6786], ["O", 0.2724, 0.846, 0.7512], ["Sc", 0.3111, 0.5511, 0.6564], ["O", 0.8561, 0.095, 0.7115], ["Sc", 0.8397, 0.9274, 0.8731], ["O", 0.5832, 0.2281, 0.5711], ["Hf", 0.6141, 0.1746, 0.9011], ["Sc", 0.4554, 0.4917, 0.9302], ["Sc", 0.1651, 0.3815, 0.9068], ["O", 0.7445, 0.8812, 0.7455], ["Sc", 0.918, 0.8735, 0.5439], ["Sc", 0.3978, 0.8355, 0.5559], ["O", 0.9219, 0.4841, 0.596], ["O", 0.8989, 0.0307, 0.817], ["Hf", 0.4365, 0.6576, 0.8343], ["O", 0.7527, 0.9397, 0.5615], ["O", 0.5766, 0.8534, 0.6696], ["O", 0.453, 0.828, 0.9476], ["O", 0.8501, 0.2137, 0.6203], ["O", 0.5936, 0.6084, 0.9647], ["Sc", 0.9613, 0.0711, 0.6532], ["O", 0.4157, 0.9655, 0.5069], ["O", 0.5082, 0.7857, 0.7764], ["O", 0.6306, 0.6023, 0.4882], ["O", 0.1219, 0.7953, 0.8689], ["O", 0.5139, 0.2377, 0.8456], ["Hf", 0.6871, 0.7345, 0.7826], ["O", 0.9456, 0.4377, 0.5089], ["O", 0.5526, 0.5084, 0.8728], ["Hf", 0.5348, 0.4716, 0.7263], ["O", 0.3364, 0.1578, 0.7063], ["O", 0.8827, 0.4262, 0.6983], ["Sc", 0.4328, 0.0617, 0.6509], ["Hf", 0.2085, 0.9084, 0.8132], ["O", 0.0926, 0.6297, 0.4841], ["O", 0.228, 0.2099, 0.9146], ["Sc", 0.9181, 0.316, 0.5634], ["O", 0.8665, 0.7379, 0.8942], ["O", 0.9952, 0.3253, 0.9431], ["O", 0.5561, 0.7357, 0.5683], ["Sc", 0.8717, 0.4906, 0.761], ["O", 0.8639, 0.8642, 0.4772], ["Hf", 0.7206, 0.1125, 0.5915], ["O", 0.3167, 0.9142, 0.6667], ["Hf", 0.6061, 0.3896, 0.8228], ["O", 0.2208, 0.4834, 0.7328], ["O", 0.1897, 0.4019, 0.6472], ["O", 0.0658, 0.7908, 0.7876], ["O", 0.5206, 0.3061, 0.9405], ["O", 0.2484, 0.9393, 0.5797], ["O", 0.1043, 0.1203, 0.9862], ["Hf", 0.1377, 0.0678, 0.5527], ["O", 0.033, 0.5583, 0.7873], ["O", 0.6467, 0.1622, 0.7445], ["O", 0.8421, 0.6819, 0.529], ["Hf", 0.893, 0.3937, 0.8888], ["Sc", 0.721, 0.6261, 0.8941], ["Hf", 0.6642, 0.8349, 0.6114], ["Sc", 0.4627, 0.1536, 0.7588], ["O", 0.3949, 0.4512, 0.5964], ["O", 0.3243, 0.7206, 0.5102], ["O", 0.1063, 0.1666, 0.6819], ["O", 0.8108, 0.5295, 0.8435], ["O", 0.4466, 0.6299, 0.701], ["O", 0.7567, 0.6226, 0.739], ["Sc", 0.791, 0.5075, 0.6447], ["Sc", 0.2403, 0.7626, 0.9194], ["O", 0.1725, 0.4908, 0.557], ["O", 0.8692, 0.8753, 0.9768], ["O", 0.9052, 0.288, 0.7706], ["O", 0.8461, 0.7877, 0.8141], ["O", 0.2813, 0.4552, 0.9529], ["Sc", 0.1708, 0.6684, 0.7468], ["Hf", 0.331, 0.1796, 0.8579], ["O", 0.6522, 0.3967, 0.6798], ["O", 0.0024, 0.0012, 0.59], ["O", 0.309, 0.6949, 0.6022], ["O", 0.6038, 0.7534, 0.8596], ["Hf", 0.1705, 0.8137, 0.6283], ["O", 0.2856, 0.1984, 0.521], ["Sc", 0.6829, 0.6023, 0.5555], ["O", 0.6564, 0.1166, 0.9685], ["Hf", 0.6789, 0.0087, 0.7028], ["O", 0.4104, 0.3915, 0.6835], ["O", 0.7341, 0.2952, 0.8707], ["O", 0.3496, 0.0681, 0.8031], ["Hf", 0.1024, 0.0726, 0.9189], ["O", 0.0497, 0.9927, 0.5042], ["O", 0.045, 0.7502, 0.5807], ["Hf", 0.2234, 0.3083, 0.7038], ["Sc", 0.194, 0.0146, 0.7095], ["O", 0.7551, 0.6809, 0.6192], ["O", 0.0667, 0.9192, 0.6743], ["O", 0.5808, 0.1274, 0.4893], ["Hf", 0.9894, 0.6771, 0.8442], ["O", 0.3883, 0.4289, 0.4918], ["O", 0.0208, 0.2825, 0.8566], ["O", 0.4948, 0.9973, 0.7226], ["O", 0.7732, 0.9761, 0.6429], ["Hf", 0.0097, 0.5862, 0.5494], ["Hf", 0.4517, 0.1222, 0.5455], ["Hf", 0.0192, 0.1768, 0.802], ["O", 0.7041, 0.3949, 0.7652], ["O", 0.2814, 0.3643, 0.8523], ["Hf", 0.7831, 0.2702, 0.719], ["O", 0.1629, 0.0607, 0.8525], ["O", 0.7911, 0.489, 0.9363], ["Hf", 0.5055, 0.8995, 0.8907], ["O", 0.3612, 0.8414, 0.8532], ["O", 0.0823, 0.237, 0.5712], ["O", 0.096, 0.0204, 0.7681], ["O", 0.5585, 0.5646, 0.7915]]}, "definitions": "The barrier for holes is the channel's valence edge less the insulator's, and that for electrons is the insulator's conduction edge less the channel's. By our own rule, the glass's valence edge passes over one filled level for every 20 anions, which in oxides usually puts it 0.2 to 0.7 eV under the highest, and with nitrogen can put it further. Its conduction edge passes over up to as many empty levels that are spread over fewer than ten atoms.", "run_times": ["r²SCAN and HSE06 on the channel's crystal in our DFT code (8 atoms): 15 s on 16 vCPUs (AMD EPYC).", "melt, quench and vibrations of the glass with PET-MAD, 6 runs (99 atoms): 1,914 to 2,050 s each on 4 vCPUs (AMD EPYC).", "r²SCAN relaxation of the glass in our DFT code, 6 runs (99 atoms): 105 to 473 s each on 16 vCPUs (AMD EPYC, Intel Xeon).", "levels of the glass in our DFT code, once with HSE06 and twice with dielectric-dependent PBE0, 6 runs (99 atoms): 345 to 867 s each on 16 vCPUs (AMD EPYC, Intel Xeon).", "melt and quench of the insulator on the channel with PET-MAD, 10 runs (221 atoms): 519 to 1,224 s each on 16 vCPUs (AMD EPYC, Intel Xeon).", "r²SCAN relaxation of the stack in our DFT code, 10 runs (221 atoms): 170 to 660 s each on 16 vCPUs (AMD EPYC, Intel Xeon)."]}